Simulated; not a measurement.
{"series": "The electrode's outermost Mo site at interface 1, in a stack of monoclinic HfO₂(010) between Mo(110) electrodes, by what takes it", "what_changes": "what takes it", "about": "These values are gathered from the members' own records, and the series may have further members that aren't given here. A pair of members is compared in the methods that have both. The methods disagree on it if two put it in opposite orders, each by more than any stated margin, and it's otherwise too close to tell if one is within that margin. Signs are counted likewise. A percentage is null where the mean size is within the margin. Agreement between methods doesn't show that they're right.", "quantities": [{"quantity": "the formation energy at the electrode's Fermi level, with atoms from their elements, in eV", "methods_and_checks": ["Plane-wave PAW DFT, with waves that fade out about a cutoff of 510 eV and end at 561, a shifted 2×2×1 k-mesh and 0.2 eV of Gaussian smearing, extrapolated to none. The meta-GGA r²SCAN relaxed all the atoms, and so did the screened hybrid HSE06 for a defect that was put over 3.5 Å into the oxide. The other values, with the meta-GGA LAK's and the GGA PBEsol's, are single points on r²SCAN's structures. Each functional's last run had a search for lower electronic states, and a free spin unless a note says otherwise. A hybrid gives the oxide the widest gap of these, and is the least suited to the metal. Against 10 measured barriers for electrons, in stacks with stoichiometric interfaces, HSE06 was 1.34 eV off on average (42% of their size), mostly too low. That failed our check, as it did no better between like cases than predicting no change. Against 8 measured barriers for electrons, in stacks with oxidised interfaces, HSE06 was 0.80 eV off on average (25% of their size), mostly too low. That failed our check, as it did no better between like cases than predicting no change. A defect's shift of the barrier had the measured sign in 9 of 9 cases in HSE06, as a median over sites, though 7 of those medians were under 0.1 eV. No formation energy or size of a shift was checked. The cell is neutral, so any charge on the defect comes from the electrodes, whose Fermi level sets it. Every value is for this cell's 9.4 × 10¹³ defects per cm², with no correction to a lone defect. Inside the oxide that density favours smaller charges, lowers a positive defect's levels and raises a negative one's. No value has vibrations or temperature. The site lies in the electrode's outer plane at interface 1, where Mo72 had ten Mo and one O."], "members": [{"member": "Al", "HSE06": -1.11, "LAK": -1.03, "r²SCAN": -0.93, "PBEsol": -0.83}, {"member": "Si", "HSE06": -0.52, "LAK": -0.46, "r²SCAN": -0.4, "PBEsol": -0.51}], "agreement": {"margin": 0.05, "all methods": {"on_each_member's_sign": {"agree": 2, "disagree": 0}, "on_each_pair's_order": {"agree": 1, "disagree": 0}}, "LAK against HSE06": {"on_each_member's_sign": {"agree": 2, "disagree": 0}, "on_each_pair's_order": {"agree": 1, "disagree": 0}, "mean_difference": 0.07, "mean_absolute_difference_as_percent_of_the_mean_size": 8.6, "mean_absolute_difference_in_changes_between_members_as_percent_of_their_mean_size": 3.4}, "r²SCAN against HSE06": {"on_each_member's_sign": {"agree": 2, "disagree": 0}, "on_each_pair's_order": {"agree": 1, "disagree": 0}, "mean_difference": 0.15, "mean_absolute_difference_as_percent_of_the_mean_size": 18.4, "mean_absolute_difference_in_changes_between_members_as_percent_of_their_mean_size": 10.2}, "PBEsol against HSE06": {"on_each_member's_sign": {"agree": 2, "disagree": 0}, "on_each_pair's_order": {"agree": 1, "disagree": 0}, "mean_difference": 0.145, "mean_absolute_difference_as_percent_of_the_mean_size": 17.8, "mean_absolute_difference_in_changes_between_members_as_percent_of_their_mean_size": 45.8}}}, {"quantity": "the shift of the electron barrier at the nearer interface, in eV", "methods_and_checks": ["Plane-wave PAW DFT, with waves that fade out about a cutoff of 510 eV and end at 561, a shifted 2×2×1 k-mesh and 0.2 eV of Gaussian smearing, extrapolated to none. The meta-GGA r²SCAN relaxed all the atoms, and so did the screened hybrid HSE06 for a defect that was put over 3.5 Å into the oxide. The other values, with the meta-GGA LAK's and the GGA PBEsol's, are single points on r²SCAN's structures. Each functional's last run had a search for lower electronic states, and a free spin unless a note says otherwise. A hybrid gives the oxide the widest gap of these, and is the least suited to the metal. Against 10 measured barriers for electrons, in stacks with stoichiometric interfaces, HSE06 was 1.34 eV off on average (42% of their size), mostly too low. That failed our check, as it did no better between like cases than predicting no change. Against 8 measured barriers for electrons, in stacks with oxidised interfaces, HSE06 was 0.80 eV off on average (25% of their size), mostly too low. That failed our check, as it did no better between like cases than predicting no change. A defect's shift of the barrier had the measured sign in 9 of 9 cases in HSE06, as a median over sites, though 7 of those medians were under 0.1 eV. No formation energy or size of a shift was checked. The cell is neutral, so any charge on the defect comes from the electrodes, whose Fermi level sets it. Every value is for this cell's 9.4 × 10¹³ defects per cm², with no correction to a lone defect. Inside the oxide that density favours smaller charges, lowers a positive defect's levels and raises a negative one's. No value has vibrations or temperature. The site lies in the electrode's outer plane at interface 1, where Mo72 had ten Mo and one O."], "members": [{"member": "Al", "HSE06": 0.02, "LAK": 0.01, "r²SCAN": 0.01, "PBEsol": 0.01}, {"member": "Si", "HSE06": 0.03, "LAK": 0.02, "r²SCAN": 0.02, "PBEsol": 0.01}], "agreement": {"margin": 0.02, "all methods": {"on_each_member's_sign": {"agree": 0, "disagree": 0, "too_close_to_tell": 2}, "on_each_pair's_order": {"agree": 0, "disagree": 0, "too_close_to_tell": 1}}, "LAK against HSE06": {"on_each_member's_sign": {"agree": 0, "disagree": 0, "too_close_to_tell": 2}, "on_each_pair's_order": {"agree": 0, "disagree": 0, "too_close_to_tell": 1}, "mean_difference": -0.01, "mean_absolute_difference_as_percent_of_the_mean_size": 40.0, "mean_absolute_difference_in_changes_between_members_as_percent_of_their_mean_size": null}, "r²SCAN against HSE06": {"on_each_member's_sign": {"agree": 0, "disagree": 0, "too_close_to_tell": 2}, "on_each_pair's_order": {"agree": 0, "disagree": 0, "too_close_to_tell": 1}, "mean_difference": -0.01, "mean_absolute_difference_as_percent_of_the_mean_size": 40.0, "mean_absolute_difference_in_changes_between_members_as_percent_of_their_mean_size": null}, "PBEsol against HSE06": {"on_each_member's_sign": {"agree": 0, "disagree": 0, "too_close_to_tell": 2}, "on_each_pair's_order": {"agree": 0, "disagree": 0, "too_close_to_tell": 1}, "mean_difference": -0.015, "mean_absolute_difference_as_percent_of_the_mean_size": 60.0, "mean_absolute_difference_in_changes_between_members_as_percent_of_their_mean_size": null}}}]}